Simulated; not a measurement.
{"formula": "CdMnBr4", "space_group": "R-3m", "property": "magnetic ground state among collinear orders", "method": {"name": "r²SCAN+U+rVV10 (U = 1.7 eV on Mn)", "program": "dft", "known_error": "On oxides and halides with a U in our tests, it told rightly whether a magnet has a net moment or is an antiferromagnet in 158 of 184, missed measured ordered moments by 0.3 μB on average, and gave an order to 10 of 11 that really have none. Its competing phases and elements may have used any of our builds. Put on one zero, their energies agreed within 0.13 meV per atom in nine of ten, but about one magnetic run in fifty ended in another state."}, "notes": ["The moments are spins alone, and a site's is that within a sphere whose radius is about 0.4 of its atom's shortest bond.", "A label such as Br1 counts that element's sites, in the structure's order.", "In our tests on five chlorides and bromides, the gap in r²SCAN with a U was up to 1.5 eV too narrow."], "caution": "Some of these results are doubtful; see the notes after them.", "values": {"magnetic_order": "ferromagnetic", "kind_of_order_is_decided_in_this_method": false, "net_moment_μB_per_formula_unit": 5.0, "magnetisation_T": 0.35, "site_moments_μB": {"Mn": 4.58, "Br1": 0.06}, "list_of_orders": [{"order": "spins opposed in none of the Mn–Mn pairs at 3.92 Å and all at 12.76 Å", "energy_meV_per_magnetic_atom": 0.0}, {"order": "spins opposed in none of the Mn–Mn pairs at 3.92 Å and half at 12.76 Å", "energy_meV_per_magnetic_atom": 0.0}, {"order": "parallel spins", "energy_meV_per_magnetic_atom": 0}, {"order": "spins opposed in 1/3 of the Mn–Mn pairs at 3.92 Å and 1/6 at 12.76 Å", "energy_meV_per_magnetic_atom": 0.8}]}, "structure": {"cell": {"a": 3.92, "c": 37.673}, "sites": [["Cd", "3a", 0, 0, 0], ["Mn", "3b", 0, 0, 0.5], ["Br", "6c", 0, 0, 0.2063], ["Br", "6c", 0, 0, 0.3757]], "relaxed_in": "r²SCAN+U+rVV10 (U = 1.7 eV on Mn)", "starting_structure": "a calculated one, made by putting other elements into a structure from the Materials Project or the Crystallography Open Database and relaxing it with the learned potential PET-OMat"}, "ground_state": {"method": "r²SCAN+U+rVV10", "program": "dft", "energy_above_hull_meV_per_atom": 3}, "notes_on_the_results": {"notes": ["By their coarse meshes of k-points, the list's energies can be several meV off.", "The magnetic order is undecided, since the lowest states are too close to rank with confidence. One of them has opposed spins and no net moment, and the values are for another.", "This is the lowest state found from ten collinear starts. The list's distances and energies, per Mn, are from rougher runs with fewer k-points, on the structure relaxed from parallel spins. With the full k-points, and relaxed only where that promised a gain, the best other state lies within 0.1 meV per Mn of it. The gap depends on the order: in r²SCAN+U+rVV10 and on the same k-points, another state, with opposed spins and no net moment, has a gap that is 0.07 eV wider. In the rougher runs, an opposed order at +2.7 meV per Mn has a gap in r²SCAN+U+rVV10 that is 0.19 eV wider than parallel spins'. The list leaves out further states, from +2.7 up."]}}